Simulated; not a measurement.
{"formula": "MgCo2Al3", "space_group": "P4/mmm", "property": "relaxed structure and formation energy", "method": {"name": "r²SCAN", "program": "dft", "known_error": "On magnetic metals in our tests, it missed measured formation enthalpies by 0.08 eV per atom and volumes by 2% on average. Its competing phases and elements may have used any of our builds. Put on one zero, their energies agreed within 0.13 meV per atom in nine of ten, but about one magnetic run in fifty ended in another state."}, "notes": ["A learned potential took the relaxation's first steps, and DFT finished it. No distortion of lower symmetry was looked for, except any that an order of spins or orbitals brings, so the crystal may be unstable against one.", "The hull is built from a list of measured and predicted phases of these elements, in the same method. Most of those were relaxed by a learned potential and then loosely by DFT, which in a few left the potential's cell as it was.", "In our tests the cohesive energies of 22 transition metals missed by 0.4 eV per atom on average, and a compound carries its elements' errors in proportion.", "The states at the Fermi level are averaged over about 0.1 eV.", "A label such as Al1 counts that element's sites, in the structure's order.", "The formation energy is relative to hcp Mg, ferromagnetic fcc Co (lower in r²SCAN than its usual form) and fcc Al.", "Our list of phases has no other structure of this formula, so none was compared.", "r²SCAN puts the magnetic metals Cr, Fe and Co too low in energy beside many of their compounds, so one that has been made can seem unstable, most of all where that element is among its competing phases. In our tests, the formation energies of CoSb, Co₂P, Zr₂Co, HfCo₂, FeGe, FeSi and Cr₃Si lay about 0.1 to 0.2 eV per atom above measured ones, but those of Pt's alloys with Cr or Fe (CrPt₃, FePt, FePt₃ and Fe₃Pt) lay about as far below.", "r²SCAN can give a metal moments that are too large, or that the real one lacks, and can choose the wrong order."], "structure": {"cell": {"a": 2.892, "c": 9.863}, "sites": [["Mg", "1a", 0, 0, 0], ["Co", "2g", 0, 0, 0.3539], ["Al", "1d", 0.5, 0.5, 0.5], ["Al", "2h", 0.5, 0.5, 0.2215]], "relaxed_in": "r²SCAN", "before_relaxation": {"source": "a calculated one from the Alexandria database", "space_group": "P4/mmm", "cell": {"a": 2.821, "c": 10.575}, "sites": [["Mg", "1a", 0, 0, 0], ["Co", "2g", 0, 0, 0.3605], ["Al", "1d", 0.5, 0.5, 0.5], ["Al", "2h", 0.5, 0.5, 0.2226]]}}, "values": {"formation_energy_eV_per_atom": -0.321, "energy_above_hull_meV_per_atom": 77, "cohesive_energy_eV_per_atom": 3.98, "band_gap_eV": 0.0, "states_at_fermi_level_per_eV_per_atom": 0.33, "unenhanced_sommerfeld_coefficient_mJ_per_K2_per_mol_of_atoms": 0.77, "density_g_per_cm3": 4.49, "volume_Å3_per_atom": 13.75, "magnetic_order": "ferromagnetic", "kind_of_order_is_decided_in_this_method": true, "net_moment_μB_per_formula_unit": 1.4, "dimensions_of_bonding": 3, "is_polar": false, "nearest_neighbours_Å": {"Co–Al": 2.43, "Mg–Mg": 2.89}, "neighbours": {"Mg": "4 Mg at 2.89 Å and 8 Al at 2.99 Å [cuboctahedron]", "Co": "8 Al (4 at 2.43 and 4 at 2.50 Å) and 5 Co (1 at 2.88 and 4 at 2.89 Å)", "Al1": "8 Co at 2.50 Å and 6 Al (2 at 2.75 and 4 at 2.89 Å)", "Al2": "4 Co at 2.43 Å, 5 Al (1 at 2.75 and 4 at 2.89 Å) and 4 Mg at 2.99 Å"}, "shortest_distances_of_other_pairs_Å": {"Mg–Co": 3.49}, "lowest_mixture_of_other_formulas": [{"formula": "CoAl", "space_group": "Pm-3m", "share_of_atoms": 0.444, "formation_energy_eV_per_atom": -0.537, "structure_is_from": "the Materials Project"}, {"formula": "Co2Al5", "space_group": "P6_3/mmc", "share_of_atoms": 0.389, "formation_energy_eV_per_atom": -0.408, "structure_is_from": "the Materials Project"}, {"formula": "Mg", "share_of_atoms": 0.167}], "energy_above_that_mixture_meV_per_atom": 77}, "run_times": {"relaxation_and_ground_state": ["The learned potential PET-OMat, first guess at the structure, which DFT may not use (6 atoms): 10 s on 4 vCPUs (Intel Xeon).", "r²SCAN single point, 18 runs: from 6 s (6 atoms, 392 k-points, light settings) to 20 s (6 atoms, 1,152 k-points, spin-polarised) on 4 vCPUs, summing to 3.3 min.", "r²SCAN single point, 4 runs (spin-polarised): from 7 s (12 atoms, 576 k-points) to 13 s (24 atoms, 128 k-points, light settings) on 16 vCPUs (AMD EPYC), summing to 41 s.", "r²SCAN relaxation, 5 runs (spin-polarised): from 10 s (12 atoms, 240 k-points, 6 steps) to 19 s (12 atoms, 576 k-points, 4 steps) on 16 vCPUs (AMD EPYC), summing to 74 s.", "r²SCAN single point with band energies (6 atoms, 1,152 k-points, bands at 256 k-points, spin-polarised): 13 s on 16 vCPUs (AMD EPYC).", "Together these used 48 vCPU-minutes."]}}